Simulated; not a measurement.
{"property": "binding of a point defect to a dislocation", "host": "Si", "host_structure": "diamond-cubic", "dislocation": "Frank partial of interstitial type", "burgers_vector": "1/3⟨111⟩, 3.14 Å long", "line": "⟨110⟩", "fault_plane": "{111}", "form": "5/7 ring, with every atom fourfold (rings as seen along the line)", "defect": "Te in place of Si", "series": ["Substitutes for Si, and its vacancy, at the Frank partial of interstitial type in Si, by defect", "Te in place of Si at the dislocations of Si, by dislocation", "Substitutional Te at the Frank partial of interstitial type in diamond-cubic elements, by host"], "definition": "The defect's energy in the perfect crystal less that at its best place found at the core, each over the same cell without it, so that a positive value means attraction. The defect is defined by the atoms added and removed, and may take any shape. The main value has the Fermi level at the middle of each method's own gap, and on each side the charge that HSE06 makes stable there, among those found. The cores' own bands keep their filling.", "cell": "A periodic cell of 624 atoms, 15.4 Å long along the line, has two straight dislocations of opposite sign, joined by a ribbon of extrinsic stacking fault. Each lies 19 Å from the nearest other, and the cell was strained to cancel its mean stress, except along the line. One dislocation takes the defect.", "method": "Plane-wave PAW DFT in our DFT code, at 0 K, with no vibrations or spin–orbit coupling. Every run has a cutoff of 330 eV (the middle of its fade, and below the program's default for many elements) and Gaussian smearing of 0.01 eV. r²SCAN relaxed the structures, at its own lattice. The values in HSE06 and a dielectric-dependent r²SCAN hybrid (8.5% exact exchange, which is 1/ε∞ in r²SCAN) are single points on those. Each supercell's energy follows our DFT code's search for lower electronic states, magnetic ones included. The reference is a perfect supercell of 576 atoms with the same length along the line. Forces are under 0.02 eV/Å, at the k-point (¼, ¼, ¼). Charged cells have Kumagai and Oba's correction, with r²SCAN's static permittivity (a mean of 11.7), and the two cells are aligned by the potential at the atoms farthest from the cores. A charge counts only where our own test finds its carriers bound to the defect, and not spread through the cell or along a core. A carrier that only a hybrid's own relaxation would trap is missed.", "search": "At the core the learned potential PET-MAD made 66 relaxations, from unlike sites and from random leaps. At each charge of the main search another learned potential relaxed 46 starts. DFT relaxed 15 structures: the lowest of those and some sites picked for their strain or bonding, and at other charges its own lowest and some with a bond opened. The perfect crystal was searched likewise, with 6 in DFT.", "known_errors": "This kind of calculation missed its small check against measurements. In Si, r²SCAN binds neutral O 44% and neutral B 90% more strongly than measured, and neutral Au 53% more weakly, though measurements average over sites. A weaker check of sites, mostly against images of nitride alloys, passed with 9 of 10: in eight cases in GaN, AlN and diamond (four from one experiment) r²SCAN puts the solute on the observed side of the core, as its size alone would, and in GaN it picks the dislocation that gathers more Al, but not the one that gathers more Mg. Binding energies in other hosts, and the charge levels, are unchecked. In 15 repeats, a cell with 1.8 times the atoms changed r²SCAN's binding by 0.025 eV (3%) on average, and by up to 0.08 eV (20%) for a charged dopant in GaAs. In 5, a longer line changed it by 0.016 eV (1%) on average. In 29 random cases, two searches from different seeds, one twice as wide and neither with exchanges of atoms, gave main values within 0.05 eV in 25. For a vacancy and an interstitial in SiC they differed by 0.6 and 0.7 eV (19 and 66%). In 6 cases the energy at some charge differed by over 0.1 eV, so the other charges and the levels are less sure. On 67 bindings in 14 semiconductors, r²SCAN in VASP differed by 0.024 eV (2%) on average, and at most by 0.18 eV (43%), for Cu in InP. That leaves out five in which VASP ended in another spin state, and those in which it gave no value. In 58 tests of r²SCAN, PBEsol and RPBE on small cells, these settings gave forces within 0.5% of those at 600 eV with the default cores.", "charge": {"at_the_core": 1, "in_the_perfect_crystal": 2}, "binding_energy_eV": {"r²SCAN": 1.07, "HSE06": 0.91, "dielectric-dependent r²SCAN hybrid": 1.05}, "agreement": "All find attraction. They span 0.16 eV, or 16% of their mean size.", "by_charge": {"+2": {"r²SCAN at the core": "4 Si at 2.64–3.01 Å, 0.0 μB", "r²SCAN in the perfect crystal": "4 Si at 2.63 Å, 0.0 μB", "binding_eV": {"r²SCAN": 0.71, "HSE06": 0.55}}, "+1": {"r²SCAN at the core": "4 Si at 2.63–3.09 Å, 1.0 μB", "r²SCAN in the perfect crystal": "4 Si at 2.65–2.66 Å, 1.0 μB", "binding_eV": {"r²SCAN": 1.11, "HSE06": 1.1}}, "0": {"r²SCAN at the core": "4 Si at 2.64–2.91 Å, 0.0 μB", "r²SCAN in the perfect crystal": "4 Si at 2.67 Å, 0.0 μB", "binding_eV": {"r²SCAN": 1.42, "HSE06": 1.46}}, "−2": {"r²SCAN at the core": "leaves electrons in a band", "r²SCAN in the perfect crystal": "leaves electrons in a band"}}, "charge_levels": {"about": "Transitions between the charges that count, in eV above the perfect crystal's valence edge, so with no shallow, hydrogen-like ones. HSE06 has only the charges that r²SCAN makes stable in or near its gap, at the core or in the crystal. The core's are given only within the window in which the clean core stays neutral, as judged by the clean array's bands and by opening a bond to trap two carriers.", "r²SCAN": {"crystal's_gap": 0.77, "in_the_perfect_crystal": {"+2/+1": 0.42, "+1/0": 0.67}, "window": [0.16, 0.42], "at_the_core": {"+1/0": 0.36}, "binding_eV_with_the_Fermi_level_at_the_window's_ends": [0.85, 1.17]}, "HSE06": {"crystal's_gap": 1.15, "in_the_perfect_crystal": {"+2/+1": 0.76, "+1/0": 1.03}, "window": [0.19, 0.8], "at_the_core": {"+1/0": 0.66}, "binding_eV_with_the_Fermi_level_at_the_window's_ends": [0.55, 1.24]}}, "by_place": {"about": "r²SCAN's binding at each unlike place that it relaxed, with the charge 0 there and in the perfect crystal. It leaves out 2 where the defect didn't hold that charge or the other dislocation changed, which may be lower.", "columns": ["x from the core's middle (Å)", "y", "the clean site's volume (% over the crystal's)", "nearest atoms", "binding (eV)"], "rows": [[-2.7, 2.3, 10.2, "4 Si at 2.64–2.91 Å", 1.42], [-2.0, -1.5, 5.0, "4 Si at 2.56–2.99 Å", 1.35], [-3.0, -0.2, 4.7, "4 Si at 2.59–3.08 Å", 1.19], [0.1, -0.4, -2.9, "5 Si at 2.57–3.15 Å", 1.03]]}, "structures_in_r²SCAN": {"about": "Of the main states. Atoms are given in Å from the guest, with z along the line, and at the core y normal to {111}. The crystal's nearest neighbours are 2.36 Å apart. A Löwdin charge depends on its basis, and suits only a comparison of the two places.", "clean_core": {"period_ang": 3.85, "in_7.70_ang_of_line": {"rings_of_3_4_5_or_7_atoms": {"5": 4, "7": 6}, "atoms_without_their_four_usual_neighbours": {}}, "shortest_and_longest_bonds_ang": {"Si–Si": [2.26, 2.54]}, "least_and_greatest_bond_angle_deg": [86, 133]}, "at_the_core": {"ang_from_the_core's_middle": 3.6, "side": "away from the extra half-plane (stretched)", "clean_site's_Voronoi_volume_percent_over_the_crystal's": 10.2, "clean_site's_neighbours": {"Si": 4}, "electron's_potential_energy_at_the_clean_site_over_the_far_atoms'_eV": -0.41, "nearest_atoms": "4 Si at 2.63–3.09 Å", "ang_off_its_site": 0.15, "host_atoms_that_moved_over_0.3_bonds": 0, "Lowdin_charge_e": 0.29, "moment_added_to_the_cell_muB": 1.0, "guest's_Hirshfeld_moment_muB": 0.06, "charge_correction_eV": 0.06, "atoms": ["Te 0.00 0.00 0.00", "Si -1.39 0.90 -2.05", "Si -1.36 0.84 2.10", "Si 2.18 1.60 -0.15", "Si -0.34 -3.03 0.46", "Si 3.18 0.83 1.79", "Si -0.12 -0.01 -3.82", "Si 3.32 -1.48 1.41", "Si -0.10 -0.03 3.93", "Si 3.21 0.84 -2.11", "Si 2.80 -2.76 -0.56", "Si -1.30 3.26 1.91", "Si 0.78 -3.63 -1.47", "Si -3.58 -0.10 -1.85", "Si -1.32 3.30 -1.96", "Si -3.58 -0.11 1.98"]}, "in_the_perfect_crystal": {"nearest_atoms": "4 Si at 2.63 Å", "ang_off_its_site": 0.0, "host_atoms_that_moved_over_0.3_bonds": 0, "Lowdin_charge_e": 0.43, "moment_added_to_the_cell_muB": 0.0, "charge_correction_eV": 0.26, "atoms": ["Te 0.00 0.00 0.00", "Si 1.24 -0.88 2.14", "Si 1.24 -0.88 -2.14", "Si 0.00 2.63 0.00", "Si -2.48 -0.88 0.00", "Si -0.03 0.02 -3.91", "Si -0.03 0.02 3.91", "Si 3.40 0.02 -1.93", "Si 3.40 0.02 1.93", "Si 2.28 3.18 0.00", "Si -3.38 0.02 1.97", "Si -3.38 0.02 -1.97", "Si -1.14 3.18 -1.97", "Si -1.14 3.18 1.97", "Si 1.12 -3.21 1.93", "Si 1.12 -3.21 -1.93", "Si -2.24 -3.21 0.00"]}}, "run_times": ["r²SCAN relaxation of the host alone in the dipole's cell, with a search for lower electronic states, in our DFT code (624 atoms): 403 s on 32 vCPUs (AMD EPYC).", "a search of a defect's sites and shapes, with the learned potential PET-MAD, 2 runs (576 to 624 atoms): 224 to 270 s each on 16 vCPUs (AMD EPYC).", "r²SCAN relaxation of the defect in the dipole's cell, with a search for lower electronic states, in our DFT code, 15 runs (624 atoms): 627 to 2,768 s each on 32 vCPUs (AMD EPYC, Intel Xeon).", "relaxations with a learned potential, and not DFT, 8 runs (576 to 624 atoms): 3 to 11 s each on one shared H100.", "HSE06 single point of the defect in the dipole's cell, with a search for lower electronic states, in our DFT code, 3 runs (624 atoms): 57 to 69 s each on one H100.", "HSE06 single point of the host alone in the dipole's cell, with a search for lower electronic states, in our DFT code (624 atoms): 51 s on one H200.", "r²SCAN relaxation of carriers that the clean core traps, in the dipole's cell, with a search for lower electronic states, in our DFT code, 2 runs (624 atoms): 420 to 443 s each on 32 vCPUs (AMD EPYC).", "dielectric-dependent r²SCAN hybrid single point of the defect in the dipole's cell, with a search for lower electronic states, in our DFT code (624 atoms): 82 s on one H100.", "dielectric-dependent r²SCAN hybrid single point of the host alone in the dipole's cell, with a search for lower electronic states, in our DFT code (624 atoms): 70 s on one H100.", "r²SCAN relaxation of the host alone in the perfect supercell, with a search for lower electronic states, in our DFT code (576 atoms): 321 s on 32 vCPUs (AMD EPYC).", "r²SCAN relaxation of the defect in the perfect supercell, with a search for lower electronic states, in our DFT code, 6 runs (576 atoms): 379 to 2,189 s each on 32 vCPUs (AMD EPYC).", "HSE06 single point of the defect in the perfect supercell, with a search for lower electronic states, in our DFT code, 3 runs (576 atoms): 44 to 50 s each on one H200.", "HSE06 single point of the host alone in the perfect supercell, with a search for lower electronic states, in our DFT code (576 atoms): 47 s on one H100.", "dielectric-dependent r²SCAN hybrid single point of the defect in the perfect supercell, with a search for lower electronic states, in our DFT code (576 atoms): 62 s on one H200.", "dielectric-dependent r²SCAN hybrid single point of the host alone in the perfect supercell, with a search for lower electronic states, in our DFT code (576 atoms): 56 s on one H200."]}